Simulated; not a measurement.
{"formula": "Rb2Cd(SeO3)2", "space_group": "R-3m", "property": "elastic stiffness", "method": {"name": "r²SCAN, from the stresses under strains of about 1% with the atoms relaxed, at 0 K", "program": "dft", "known_error": "In our tests of r²SCAN on semiconductors and insulators without moments, the bulk modulus was typically 6% from the measured one (167 crystals), and the shear modulus 4%, mostly too high (57)."}, "notes": ["The constants are the independent ones, in Voigt's notation, with x along a and y in the plane of a and b.", "The first three moduli are a polycrystal's, as Hill's means of Reuss's and Voigt's bounds, and they give the sound speeds and the Debye temperature. The hydrostatic bulk modulus is a single crystal's, in the limit of zero pressure. The minimum conductivity is Cahill's estimate of what vibrations alone would carry in the same solid fully disordered, at high temperature, and isn't the crystal's.", "An elastically stable crystal can still have unstable vibrations.", "The remaining notes are on the crystal's structure and ground state.", "The gap in r²SCAN is typically 20 to 30% too narrow, by our tests."], "structure": {"cell": {"a": 5.756, "c": 19.718}, "sites": [["Rb", "6c", 0, 0, 0.1968], ["Cd", "3a", 0, 0, 0], ["Se", "6c", 0, 0, 0.3732], ["O", "18h", 0.1546, 0.8454, 0.5903]], "relaxed_in": "r²SCAN", "starting_structure": "a measured one from the Crystallography Open Database"}, "values": {"bulk_modulus_GPa": 49.2, "shear_modulus_GPa": 22.5, "young_modulus_GPa": 58.5, "poisson_ratio": 0.3, "elastically_stable": true, "elastic_constants_GPa": {"C11": 104, "C12": 43.4, "C13": 24.6, "C33": 66.7, "C44": 14.6, "C14": -2.6}, "density_g_per_cm3": 4.73, "hydrostatic_bulk_modulus_GPa": 47.3, "bulk_modulus_bounds_GPa": [47.3, 51.2], "shear_modulus_bounds_GPa": [20.8, 24.1], "universal_anisotropy_index": 0.89, "bulk_over_shear_modulus": 2.19, "young_moduli_along_x_y_z_GPa": [82.1, 82.1, 58.5], "linear_compressibilities_along_x_y_z_per_TPa": [4.87, 4.87, 11.4], "longitudinal_sound_speed_km_per_s": 4.09, "transverse_sound_speed_km_per_s": 2.18, "mean_sound_speed_km_per_s": 2.43, "debye_temperature_K": 281, "minimum_lattice_thermal_conductivity_W_per_m_K": 0.71}, "ground_state": {"method": "r²SCAN", "program": "dft", "energy_above_hull_meV_per_atom": 0, "magnetic_order": "none"}, "run_times": {"this_property": ["r²SCAN relaxation in a fixed cell for the elastic constants, 4 runs (11 atoms, 108 k-points, 5 steps): 9 to 12 s each on 16 vCPUs (AMD EPYC), summing to 42 s.", "r²SCAN relaxation in a fixed cell for the elastic constants (11 atoms, 108 k-points, 1 step): 10 s on 4 vCPUs (AMD EPYC).", "Together these used 12 vCPU-minutes."]}}